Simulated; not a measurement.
{"formula": "Ag2Au4Zn9", "space_group": "P-3m1", "property": "electric field gradients and quadrupole couplings", "method": {"name": "r²SCAN", "program": "dft", "known_error": "These runs use's own PAW data, which differ from the ground state's."}, "notes": ["The gradients are for atoms at rest. Vzz is the tensor's principal value of largest size. A coupling is the size of eQVzz/h, for the isotope's tabulated quadrupole moment Q (Stone, IAEA, INDC(NDS)-0833, 2021). A site's number counts its element's sites in the structure's order.", "Spin–orbit coupling is left out, which can move the gradients at and beside Au. In our tests it moved some heavy elements' by next to nothing, and Bi's in Bi₂Se₃ by over half."], "caution": "Some of these results are doubtful; see the notes after them.", "structure": {"cell": {"a": 4.412, "c": 13.962}, "sites": [["Ag", "2d", "1/3", "2/3", 0.2557], ["Au", "2d", "1/3", "2/3", 0.6332], ["Au", "2d", "1/3", "2/3", 0.8681], ["Zn", "1a", 0, 0, 0], ["Zn", "2c", 0, 0, 0.1858], ["Zn", "2c", 0, 0, 0.3752], ["Zn", "2d", "1/3", "2/3", 0.0611], ["Zn", "2d", "1/3", "2/3", 0.4488]], "relaxed_in": "r²SCAN", "starting_structure": "a calculated one from the Alexandria database"}, "values": {"sites": {"Ag": {"Vzz_1e21_V_per_m2": null}, "Au1": {"Vzz_1e21_V_per_m2": 10.1, "asymmetry": 0.0, "Vzz_axis": "along c (towards a neighbouring Zn)", "isotope": "197Au", "quadrupole_coupling_size_MHz": 134, "highest_NQR_line_MHz": 66.9}, "Au2": {"Vzz_1e21_V_per_m2": 4.22, "asymmetry": 0.0, "Vzz_axis": "along c (towards a neighbouring Zn)", "isotope": "197Au", "quadrupole_coupling_size_MHz": 55.8, "highest_NQR_line_MHz": 27.9}, "Zn1": {"Vzz_1e21_V_per_m2": null}, "Zn2": {"Vzz_1e21_V_per_m2": 3.31, "asymmetry": 0.0, "isotope": "67Zn", "quadrupole_coupling_size_MHz": 9.77, "highest_NQR_line_MHz": 2.93}, "Zn3": {"Vzz_1e21_V_per_m2": 7.78, "asymmetry": 0.0, "isotope": "67Zn", "quadrupole_coupling_size_MHz": 23.0, "highest_NQR_line_MHz": 6.89}, "Zn4": {"Vzz_1e21_V_per_m2": -0.93, "asymmetry": 0.0, "isotope": "67Zn", "quadrupole_coupling_size_MHz": 2.74, "highest_NQR_line_MHz": 0.821}, "Zn5": {"Vzz_1e21_V_per_m2": -3.08, "asymmetry": 0.0, "isotope": "67Zn", "quadrupole_coupling_size_MHz": 9.1, "highest_NQR_line_MHz": 2.73}}}, "ground_state": {"method": "r²SCAN", "program": "dft", "energy_above_hull_meV_per_atom": 53, "magnetic_order": "none"}, "notes_on_the_results": {"notes": ["In 10²¹ V/m², Vzz comes out as under 0.005 in size at Ag and −0.19 (asymmetry 0.00) at Zn1. That isn't given as a value, since it changes much with the k-points.", "By Löwdin's projections in the DFT code, Au1's d orbitals hold 9.77 electrons, and dxy + dx²−y² − (dxz + dyz)/2 − dz² is −0.01, with z along the axis of Vzz; Au2's d orbitals hold 9.77 electrons, and dxy + dx²−y² − (dxz + dyz)/2 − dz² is −0.01, with z along the axis of Vzz. These counts move charge from anions to cations, so they compare only between sites with like neighbours, and to about 0.03 electron. A positive imbalance makes Vzz more positive, but uneven p orbitals, which aren't counted, often outweigh it.", "The gradient at Au1 and Au2 is less sure than the known error says. Those of linear gold(I) were 11 to 38% too small, and those of square-planar gold(III) up to 1.9 mm/s off, most of all where the measured one is near zero.", "At Zn2, Zn3, Zn4 and Zn5, a coarser mesh of k-points may change the gradient by up to a quarter, or by 0.04 × 10²¹ V/m² where it is small."]}, "run_times": {"this_property": ["r²SCAN single point with electric field gradients (15 atoms, 972 k-points): 90 s on 4 vCPUs (Intel Xeon).", "r²SCAN single point with electric field gradients on a coarser k-mesh as a check (15 atoms, 484 k-points): 23 s on 4 vCPUs (Intel Xeon).", "r²SCAN single point (15 atoms, 484 k-points): 28 s on 16 vCPUs (Intel Xeon).", "Together these used 15 vCPU-minutes."]}}